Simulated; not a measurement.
{"formula": "Ba4Mg3Ag2", "space_group": "C2/m", "property": "relaxed structure and formation energy", "method": {"name": "r²SCAN", "program": "dft", "known_error": "On alloys and other crystals with few anions or none in our tests, it missed measured formation enthalpies by 0.05 eV per atom and volumes by 1.5% on average. Its competing phases and elements may have used any of our builds. Put on one zero, their energies agreed within 0.13 meV per atom in nine of ten, but about one magnetic run in fifty ended in another state."}, "notes": ["A learned potential took the relaxation's first steps, and DFT finished it. No distortion of lower symmetry was looked for, except any that an order of spins or orbitals brings, so the crystal may be unstable against one.", "The hull is built from a list of measured and predicted phases of these elements, in the same method. Most of those were relaxed by a learned potential and then loosely by DFT, which in a few left the potential's cell as it was.", "In our tests the cohesive energies of 22 transition metals missed by 0.4 eV per atom on average, and a compound carries its elements' errors in proportion.", "The states at the Fermi level are averaged over about 0.1 eV.", "A label such as Ba1 counts that element's sites, in the structure's order.", "The formation energy is relative to bcc Ba, hcp Mg and fcc Ag.", "Our list of phases has no other structure of this formula, so none was compared."], "caution": "Some of these results are doubtful; see the notes after them.", "structure": {"cell": {"a": 18.726, "b": 4.546, "c": 8.577, "beta": 110.91}, "sites": [["Ba", "4i", 0.2295, 0, 0.1917], ["Ba", "4i", 0.423, 0, 0.6245], ["Mg", "2a", 0, 0, 0], ["Mg", "4i", 0.0936, 0, 0.7516], ["Ag", "4i", 0.4087, 0, 0.0468]], "relaxed_in": "r²SCAN", "before_relaxation": {"source": "a calculated one from the Alexandria database", "space_group": "C2/m", "cell": {"a": 18.635, "b": 4.548, "c": 8.47, "beta": 109.17}, "sites": [["Ba", "4i", 0.232, 0, 0.1967], ["Ba", "4i", 0.4227, 0, 0.6283], ["Mg", "2a", 0, 0, 0], ["Mg", "4i", 0.0926, 0, 0.7396], ["Ag", "4i", 0.4038, 0, 0.0481]]}}, "values": {"formation_energy_eV_per_atom": -0.126, "energy_above_hull_meV_per_atom": 41, "cohesive_energy_eV_per_atom": 2.24, "band_gap_eV": 0.0, "states_at_fermi_level_per_eV_per_atom": 0.76, "unenhanced_sommerfeld_coefficient_mJ_per_K2_per_mol_of_atoms": 1.8, "density_g_per_cm3": 4.08, "volume_Å3_per_atom": 37.89, "magnetic_order": "ferrimagnetic", "kind_of_order_is_decided_in_this_method": false, "net_moment_μB_per_formula_unit": 0.19, "dimensions_of_bonding": 3, "is_polar": false, "nearest_neighbours_Å": {"Mg–Ag": 2.87, "Ba–Ag": 3.4}, "neighbours": {"Ba1": "3 Ag (2 at 3.50 and 1 at 3.97 Å), 4 Mg (1 at 3.72, 2 at 3.90 and 1 at 4.02 Å) and 7 Ba at 4.16 to 4.55 Å", "Ba2": "2 Ag at 3.40 and 3.73 Å, 6 Mg (2 at 3.75, 2 at 3.78 and 2 at 3.87 Å) and 4 Ba (2 at 4.16 and 2 at 4.36 Å)", "Mg1": "4 Ag at 2.96 Å, 2 Mg at 3.21 Å and 6 Ba (4 at 3.78 and 2 at 4.02 Å)", "Mg2": "2 Ag at 2.87 Å (105° apart), 1 Mg at 3.21 Å and 7 Ba at 3.72 to 3.90 Å", "Ag": "4 Mg (2 at 2.87 and 2 at 2.96 Å), 5 Ba at 3.40 to 3.97 Å and 1 Ag at 3.78 Å"}, "lowest_mixture_of_other_formulas": [{"formula": "BaMg2", "space_group": "P6_3/mmc", "share_of_atoms": 0.5, "formation_energy_eV_per_atom": -0.097, "structure_is_from": "the Materials Project"}, {"formula": "BaAg", "space_group": "Pnma", "share_of_atoms": 0.444, "formation_energy_eV_per_atom": -0.267, "structure_is_from": "the Materials Project"}, {"formula": "Ba", "share_of_atoms": 0.056}], "energy_above_that_mixture_meV_per_atom": 41}, "notes_on_the_results": {"notes": ["The magnetic order is undecided, since a rougher run with opposed spins, which are slight within the atomic spheres, ended near or below parallel spins and wasn't followed up. DFT often gives a metal weak moments that the real one lacks, so this one's may not be real."]}, "run_times": {"relaxation_and_ground_state": ["The learned potential PET-MAD, first guess at the structure, which DFT may not use (9 atoms): 12 s on 4 vCPUs (AMD EPYC).", "r²SCAN single point, 3 runs (9 atoms): from 16 s (120 k-points, light settings) to 33 s (36 k-points, spin-polarised) on 4 vCPUs (AMD EPYC), summing to 66 s.", "r²SCAN single point, 7 runs (spin-polarised, light settings): from 19 s (9 atoms, 120 k-points) to 1.9 min (18 atoms, 60 k-points) on 16 vCPUs (AMD EPYC), summing to 6.7 min.", "r²SCAN relaxation, 5 runs (9 atoms): from 28 s (288 k-points, 6 steps) to 2.1 min (135 k-points, spin-polarised, 7 steps) on 16 vCPUs, summing to 6.0 min.", "r²SCAN single point with band energies (9 atoms, 288 k-points, bands at 204 k-points, spin-polarised): 2.3 min on 16 vCPUs (AMD EPYC).", "Together these used 4.1 vCPU-hours."]}}